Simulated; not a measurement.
{"material": "amorphous Si₇₅C₁₇O₈ at 2.451 g/cm³", "nominal_atomic_percent": {"C": 17.0, "O": 8.0, "Si": 75.0}, "how_its_cells_were_made": "Learned potentials (NEPs) cooled 6 melts of about 100 atoms (starting temperature 3200 to 3700 K) at 6.9 to 31 K/ps, at the stated density. Of several coolings of each, the amorphous one of lowest energy was annealed by the learned potential PET-MAD. The amorphous ones were 6 from the NEP fitted to PBEsol. VASP, in r²SCAN+rVV10 without spin, then relaxed each glass's atoms at 0 K. Springs hindered gas molecules from forming while it was hot, and O from bonding to C or H. The density is an input. So fast a quench leaves far more dangling bonds than a real film has, and the composition may really crystallise or unmix.", "cell": "Number 1 of 6. One cell's values scatter about the glass's.", "atoms_in_the_cell": {"C": 17, "O": 8, "Si": 75}, "structure": {"method": "A learned potential's quench, last relaxed in r²SCAN+rVV10 by our DFT code.", "cubic_cell_side_angstrom": 11.822, "positions_angstrom": {"C": [[6.77, 11.0, 3.84], [1.11, 3.54, 4.93], [8.98, 10.64, 2.22], [9.07, 9.23, 7.43], [9.68, 11.37, 5.25], [7.33, 8.44, 1.87], [7.63, 5.93, 3.62], [10.76, 6.09, 4.58], [8.81, 6.88, 9.51], [5.57, 8.13, 4.2], [7.81, 3.38, 5.38], [8.65, 8.6, 4.53], [8.42, 6.21, 6.57], [11.49, 8.9, 5.39], [8.3, 4.0, 8.61], [5.01, 5.85, 2.03], [11.19, 7.1, 7.6]], "O": [[7.53, 5.32, 0.81], [10.42, 4.03, 6.5], [1.56, 6.8, 5.78], [8.27, 3.53, 2.51], [10.41, 7.94, 2.36], [8.65, 1.32, 3.41], [10.36, 3.24, 4.01], [9.95, 5.48, 1.9]], "Si": [[9.72, 11.53, 0.74], [6.53, 2.19, 0.45], [2.31, 4.5, 3.78], [8.62, 11.57, 3.76], [6.98, 7.48, 9.89], [8.83, 1.93, 11.76], [0.52, 8.19, 8.65], [2.67, 7.33, 8.48], [2.99, 10.0, 5.29], [7.35, 10.01, 7.1], [11.16, 4.26, 5.02], [7.04, 10.4, 2.01], [3.51, 0.84, 1.28], [3.71, 7.75, 10.51], [7.79, 8.35, 0.08], [5.25, 2.06, 2.39], [4.0, 8.89, 3.44], [8.86, 6.72, 4.82], [9.34, 7.38, 7.78], [11.01, 6.43, 2.75], [3.32, 6.91, 2.06], [6.48, 11.44, 11.73], [0.23, 10.46, 8.84], [6.5, 5.95, 6.67], [3.74, 10.29, 1.55], [9.5, 5.03, 9.62], [8.54, 10.39, 10.9], [6.89, 9.37, 4.83], [0.41, 0.51, 7.35], [4.87, 7.31, 5.76], [2.29, 3.79, 6.44], [1.33, 5.53, 1.96], [4.7, 10.02, 10.88], [1.17, 1.75, 4.18], [6.37, 4.51, 8.55], [8.8, 2.84, 3.88], [10.55, 3.46, 11.21], [3.28, 0.53, 5.08], [2.65, 1.54, 7.14], [9.71, 10.34, 8.85], [5.91, 4.98, 0.54], [9.84, 0.85, 8.35], [8.8, 4.34, 6.78], [3.96, 8.84, 7.21], [5.77, 9.41, 8.72], [1.42, 9.75, 1.91], [0.79, 9.94, 4.52], [1.89, 5.01, 8.41], [2.94, 5.96, 5.41], [0.11, 2.04, 9.71], [9.72, 7.58, 10.99], [5.98, 2.2, 8.32], [3.79, 1.74, 9.17], [1.34, 1.68, 1.78], [4.71, 4.25, 3.22], [5.35, 5.88, 10.31], [0.97, 3.67, 0.39], [6.36, 7.1, 2.86], [5.63, 0.7, 4.31], [9.05, 8.83, 2.71], [0.99, 11.79, 10.59], [8.48, 0.25, 6.56], [6.59, 4.7, 4.71], [3.35, 0.13, 10.78], [2.14, 3.34, 10.02], [11.52, 0.13, 5.11], [2.01, 7.97, 0.34], [6.86, 1.85, 6.04], [9.84, 9.52, 5.68], [11.77, 7.19, 5.81], [0.23, 11.57, 0.93], [0.16, 7.18, 10.78], [8.39, 5.1, 2.18], [8.18, 2.2, 9.36], [11.57, 5.7, 8.8]]}}, "density": {"method": "It's an input.", "g_per_cm3": 2.45}, "pressure": {"method": "The static pressure at that density, in r²SCAN+rVV10 by our DFT code.", "known_error": "It was within 1.5 GPa of VASP's in 19 films. It depends on the quench, and isn't a prediction of a deposited film's stress.", "gpa": -3.1}, "thermal_conductivity": {"method": "Calculated by the harmonic theory of Allen and Feldman, in r²SCAN+rVV10 without spin, by our plane-wave PAW DFT code. That relaxed the cell's atoms again at its volume, to 0.003 eV/Å, and found its force constants by perturbation theory, at 500 eV and the k-point (¼, ¼, ¼). They were interpolated to 4×4×4 wavevectors. The long-ranged forces of the Born charges are left out in this cell, where the filled and empty levels at that k-point, which may be a defect's, lie within 0.5 eV, and the levels there are smeared by 0.05 eV. A mode's diffusivity sums its couplings to the others by the heat flux, and we gave that sum's delta function a Gaussian's standard deviation of 1.2 meV, which is four spacings of the lower half of the modes. The modes have Bose–Einstein statistics, and the structure is frozen at every temperature. Anharmonicity, the long free paths of sound waves, any electrons' heat and a film's interfaces are left out.", "known_error": "It failed its check, and can read far too low. For 17 films of silicon nitride, silicon and carbon at room temperature, it gave a median 0.7 of the measured value, and 0.4 to 1.0 for eight in ten. It told them apart no better than one constant does. Hydrogenated silicon came out at a third of the measured value, and a bulk diamond-like carbon at under a tenth. Three carbon films read 0.8 to 1.5 at room temperature, and 0.4 to 0.9 at 100 K.", "cautions": ["Some of these results are doubtful; see the notes after them."], "at_300_k_w_per_m_k": 0.707, "along_x_y_and_z_at_300_k_w_per_m_k": [0.708, 0.759, 0.654], "by_temperature_w_per_m_k": {"100 K": 0.389, "150 K": 0.533, "200 K": 0.62, "250 K": 0.673, "300 K": 0.707, "400 K": 0.746, "500 K": 0.766, "600 K": 0.777}, "notes_on_the_results": {"cautions": ["In this cell, halving or doubling the Gaussian changes the value at 100 K by 15%."]}}, "run_times": ["r²SCAN+rVV10 relaxation, perturbation theory and Allen–Feldman sums in our DFT code (100 atoms): 615 s on 16 vCPUs (AMD EPYC)."]}